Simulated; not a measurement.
{"material": "amorphous AlGaO₃ on 4H-SiC", "family": "amorphous insulators on GaN and silicon carbide", "design": {"channel": "4H-SiC", "host": "Al", "guest": "Ga", "share": 0.5, "nitrogen": 0}, "what": "one periodic stack of amorphous AlGaO₃ and 4H-SiC(0001), with two interfaces", "formula": "Al23Ga23C120H24O81Si120", "method": "Quenched from the melt with the learned potential PET-MAD, and partly relaxed in r²SCAN with the channel's inner planes held. The barriers use this stack's line-up, HSE06 edges for the channel, and dielectric-dependent PBE0 edges for the vibrating glass. The channel is two mirrored halves, whose backs are capped with hydrogen and face each other across a gap.", "check_against_measurements": {"summary": "Barriers for holes were compared with 18 photoemission values from three groups, mostly of simple oxides on GaN. A change of insulator within one group's values was 0.63 eV off, against 1.03 eV for predicting no change, but among the metal oxides alone it was hardly better than predicting no change. Barriers for electrons failed the same check (1.6 eV off, no better than no change), and oxynitrides, the interface's own dipole and the other properties are unchecked.", "properties": {"barrier for holes": {"bar": "missed, with an error in a change of 0.63 eV, where 0.5 was allowed and predicting no change gives 1.03", "least_change_taken_as_resolved": "0.65 eV"}}, "failed": {"barrier for electrons": "an error in a change of 1.63 eV, against a bar of 0.50 and 1.60 for predicting no change"}}, "known_limit": "Against 12 measured cases on GaN and SiC, ten of this method's conduction edges were within about 0.8 eV, as often high as low. MgO's was about 3 eV too low, and that of an oxide of Al and Ti 1.5 eV too high. So a change in the barrier for electrons between insulators was no better than predicting none.", "caveats": ["By our own rule, a cell is partly crystallised if its cations' strongest Bragg peak is over half a perfect crystal's. Glassy ones have 0.15 to 0.4 of it, and some lie between.", "The hybrid's gaps of these glasses can miss those of real films by about 2 eV either way. Silica's is 9.9 eV against a measured 8.9 (Afanas'ev and Stesmans, 2000), and MgO's barriers on GaN are 2.3 eV for holes and 0.1 for electrons, against a measured 1.2 and 2.8 (Supardan and colleagues, 2019)."], "against_photoemission": "This very pair wasn't compared. In the check's Al₂O₃ on 4H-SiC, the insulator's conduction edge over the channel's valence edge is 0.82 eV below one group's measured value, and the barrier for holes is 0.71 eV above one group's measured value. In the check's Al₂Hf₂O₇ on 4H-SiC, the insulator's conduction edge over the channel's valence edge is 0.24 eV below one group's measured value, and the barrier for holes is 1.01 eV above one group's measured value. This design may miss by another amount.", "quench_ps": 13.8, "partly_crystallised": false, "strongest_bragg_peak_of_the_cations": 0.248, "barriers_ev": {"electrons": -0.429, "holes": 3.117}, "r2scan_gap_at_one_k_point_ev": 1.768, "largest_force_left_ev_angstrom": 0.058, "structure_from_learned_potential": {"lattice_angstrom": [[9.228, 5.328, 0.0], [-9.228, 5.328, 0.0], [0.0, 0.0, 45.086]], "sites_fractional": [["Si", 0.9983, 0.499, 0.6082], ["Si", 0.1712, 0.8405, 0.6085], ["Si", 0.0002, 0.0055, 0.6065], ["Si", 0.1702, 0.3365, 0.6075], ["Si", 0.335, 0.673, 0.6107], ["Si", 0.3345, 0.1725, 0.6047], ["Si", 0.5098, 0.5084, 0.6087], ["Si", 0.6734, 0.8401, 0.6086], ["Si", 0.5011, 0.0042, 0.6065], ["Si", 0.6652, 0.3328, 0.609], ["Si", 0.8408, 0.6773, 0.6091], ["Si", 0.8371, 0.1704, 0.6065], ["C", 0.1685, 0.6706, 0.5955], ["C", 0.3349, 0.0039, 0.5927], ["C", 0.1674, 0.1709, 0.5929], ["C", 0.338, 0.5066, 0.5959], ["C", 0.502, 0.8356, 0.5952], ["C", 0.5032, 0.3392, 0.5933], ["C", 0.6734, 0.6742, 0.5941], ["C", 0.8344, 0.0037, 0.5928], ["C", 0.6692, 0.1692, 0.5936], ["C", 0.8328, 0.504, 0.5955], ["C", 0.0057, 0.8395, 0.594], ["C", 0.0039, 0.3363, 0.593], ["Si", 0.1672, 0.6673, 0.5528], ["Si", 0.3332, 0.0001, 0.5514], ["Si", 0.1663, 0.1674, 0.5514], ["Si", 0.3341, 0.5017, 0.5528], ["Si", 0.5001, 0.833, 0.5526], ["Si", 0.5012, 0.335, 0.5519], ["Si", 0.668, 0.6679, 0.5524], ["Si", 0.833, 0.0002, 0.5516], ["Si", 0.667, 0.1672, 0.5519], ["Si", 0.8327, 0.5006, 0.5529], ["Si", 0.0009, 0.8338, 0.5521], ["Si", 0.0008, 0.3338, 0.5517], ["C", 0.1667, 0.5, 0.5381], ["C", 0.3333, 0.8333, 0.5381], ["C", 0.1667, 1.0, 0.5381], ["C", 0.3333, 0.3333, 0.5381], ["C", 0.5, 0.6667, 0.5381], ["C", 0.5, 0.1667, 0.5381], ["C", 0.6667, 0.5, 0.5381], ["C", 0.8333, 0.8333, 0.5381], ["C", 0.6667, 1.0, 0.5381], ["C", 0.8333, 0.3333, 0.5381], ["C", 0.0, 0.6667, 0.5381], ["C", 0.0, 0.1667, 0.5381], ["Si", 0.1667, 0.5, 0.4961], ["Si", 0.3333, 0.8333, 0.4961], ["Si", 0.1667, 1.0, 0.4961], ["Si", 0.3333, 0.3333, 0.4961], ["Si", 0.5, 0.6667, 0.4961], ["Si", 0.5, 0.1667, 0.4961], ["Si", 0.6667, 0.5, 0.4961], ["Si", 0.8333, 0.8333, 0.4961], ["Si", 0.6667, 1.0, 0.4961], ["Si", 0.8333, 0.3333, 0.4961], ["Si", 0.0, 0.6667, 0.4961], ["Si", 0.0, 0.1667, 0.4961], ["C", 0.1667, 0.6667, 0.4821], ["C", 0.3333, 0.0, 0.4821], ["C", 0.1667, 0.1667, 0.4821], ["C", 0.3333, 0.5, 0.4821], ["C", 0.5, 0.8333, 0.4821], ["C", 0.5, 0.3333, 0.4821], ["C", 0.6667, 0.6667, 0.4821], ["C", 0.8333, 0.0, 0.4821], ["C", 0.6667, 0.1667, 0.4821], ["C", 0.8333, 0.5, 0.4821], ["C", 0.0, 0.8333, 0.4821], ["C", 0.0, 0.3333, 0.4821], ["Si", 0.1667, 0.6667, 0.4403], ["Si", 0.3333, 0.0, 0.4403], ["Si", 0.1667, 0.1667, 0.4403], ["Si", 0.3333, 0.5, 0.4403], ["Si", 0.5, 0.8333, 0.4403], ["Si", 0.5, 0.3333, 0.4403], ["Si", 0.6667, 0.6667, 0.4403], ["Si", 0.8333, 0.0, 0.4403], ["Si", 0.6667, 0.1667, 0.4403], ["Si", 0.8333, 0.5, 0.4403], ["Si", 0.0, 0.8333, 0.4403], ["Si", 0.0, 0.3333, 0.4403], ["C", 1.0, 0.5, 0.4264], ["C", 0.1667, 0.8333, 0.4264], ["C", 0.0, 0.0, 0.4264], ["C", 0.1667, 0.3333, 0.4264], ["C", 0.3333, 0.6667, 0.4264], ["C", 0.3333, 0.1667, 0.4264], ["C", 0.5, 0.5, 0.4264], ["C", 0.6667, 0.8333, 0.4264], ["C", 0.5, 1.0, 0.4264], ["C", 0.6667, 0.3333, 0.4264], ["C", 0.8333, 0.6667, 0.4264], ["C", 0.8333, 0.1667, 0.4264], ["Si", 1.0, 0.5, 0.3844], ["Si", 0.1667, 0.8333, 0.3844], ["Si", 0.0, 0.0, 0.3844], ["Si", 0.1667, 0.3333, 0.3844], ["Si", 0.3333, 0.6667, 0.3844], ["Si", 0.3333, 0.1667, 0.3844], ["Si", 0.5, 0.5, 0.3844], ["Si", 0.6667, 0.8333, 0.3844], ["Si", 0.5, 1.0, 0.3844], ["Si", 0.6667, 0.3333, 0.3844], ["Si", 0.8333, 0.6667, 0.3844], ["Si", 0.8333, 0.1667, 0.3844], ["C", 0.1667, 0.6667, 0.3705], ["C", 0.3333, 0.0, 0.3705], ["C", 0.1667, 0.1667, 0.3705], ["C", 0.3333, 0.5, 0.3705], ["C", 0.5, 0.8333, 0.3705], ["C", 0.5, 0.3333, 0.3705], ["C", 0.6667, 0.6667, 0.3705], ["C", 0.8333, 0.0, 0.3705], ["C", 0.6667, 0.1667, 0.3705], ["C", 0.8333, 0.5, 0.3705], ["C", 0.0, 0.8333, 0.3705], ["C", 0.0, 0.3333, 0.3705], ["H", 0.1667, 0.6667, 0.3467], ["H", 0.3333, 0.0, 0.3467], ["H", 0.1667, 0.1667, 0.3467], ["H", 0.3333, 0.5, 0.3467], ["H", 0.5, 0.8333, 0.3467], ["H", 0.5, 0.3333, 0.3467], ["H", 0.6667, 0.6667, 0.3467], ["H", 0.8333, 0.0, 0.3467], ["H", 0.6667, 0.1667, 0.3467], ["H", 0.8333, 0.5, 0.3467], ["H", 0.0, 0.8333, 0.3467], ["H", 0.0, 0.3333, 0.3467], ["Si", 0.9937, 0.4963, 0.9984], ["Si", 0.1633, 0.834, 0.0002], ["Si", 0.0027, 0.0082, 0.9992], ["Si", 0.169, 0.3361, 0.0007], ["Si", 0.3307, 0.6696, 0.0006], ["Si", 0.333, 0.1718, 0.9988], ["Si", 0.5031, 0.5058, 0.0003], ["Si", 0.6716, 0.8354, 0.9995], ["Si", 0.4943, 0.9969, 0.9983], ["Si", 0.6654, 0.3322, 0.0006], ["Si", 0.8351, 0.6681, 0.9993], ["Si", 0.8336, 0.1673, 0.9988], ["C", 0.1626, 0.6659, 0.0135], ["C", 0.3311, 0.0032, 0.0131], ["C", 0.1693, 0.1707, 0.0141], ["C", 0.3339, 0.504, 0.0142], ["C", 0.5005, 0.8339, 0.0131], ["C", 0.4994, 0.3352, 0.0134], ["C", 0.6694, 0.6682, 0.014], ["C", 0.8352, 0.0031, 0.0139], ["C", 0.6639, 0.1644, 0.0129], ["C", 0.8312, 0.4995, 0.0139], ["C", 0.9991, 0.8376, 0.0134], ["C", 0.0009, 0.3343, 0.0133], ["Si", 0.1656, 0.6661, 0.0556], ["Si", 0.3331, 0.001, 0.0553], ["Si", 0.1671, 0.167, 0.0559], ["Si", 0.3334, 0.501, 0.056], ["Si", 0.5003, 0.8337, 0.0554], ["Si", 0.4998, 0.3334, 0.0557], ["Si", 0.6674, 0.6669, 0.0557], ["Si", 0.8337, 0.0006, 0.0555], ["Si", 0.6661, 0.1658, 0.0552], ["Si", 0.8331, 0.5, 0.0556], ["Si", 0.9996, 0.8343, 0.0555], ["Si", 0.0001, 0.3335, 0.0554], ["C", 0.1667, 0.5, 0.0697], ["C", 0.3333, 0.8333, 0.0697], ["C", 0.1667, 1.0, 0.0697], ["C", 0.3333, 0.3333, 0.0697], ["C", 0.5, 0.6667, 0.0697], ["C", 0.5, 0.1667, 0.0697], ["C", 0.6667, 0.5, 0.0697], ["C", 0.8333, 0.8333, 0.0697], ["C", 0.6667, 1.0, 0.0697], ["C", 0.8333, 0.3333, 0.0697], ["C", 0.0, 0.6667, 0.0697], ["C", 0.0, 0.1667, 0.0697], ["Si", 0.1667, 0.5, 0.1117], ["Si", 0.3333, 0.8333, 0.1117], ["Si", 0.1667, 1.0, 0.1117], ["Si", 0.3333, 0.3333, 0.1117], ["Si", 0.5, 0.6667, 0.1117], ["Si", 0.5, 0.1667, 0.1117], ["Si", 0.6667, 0.5, 0.1117], ["Si", 0.8333, 0.8333, 0.1117], ["Si", 0.6667, 1.0, 0.1117], ["Si", 0.8333, 0.3333, 0.1117], ["Si", 0.0, 0.6667, 0.1117], ["Si", 0.0, 0.1667, 0.1117], ["C", 0.1667, 0.6667, 0.1257], ["C", 0.3333, 0.0, 0.1257], ["C", 0.1667, 0.1667, 0.1257], ["C", 0.3333, 0.5, 0.1257], ["C", 0.5, 0.8333, 0.1257], ["C", 0.5, 0.3333, 0.1257], ["C", 0.6667, 0.6667, 0.1257], ["C", 0.8333, 0.0, 0.1257], ["C", 0.6667, 0.1667, 0.1257], ["C", 0.8333, 0.5, 0.1257], ["C", 0.0, 0.8333, 0.1257], ["C", 0.0, 0.3333, 0.1257], ["Si", 0.1667, 0.6667, 0.1676], ["Si", 0.3333, 0.0, 0.1676], ["Si", 0.1667, 0.1667, 0.1676], ["Si", 0.3333, 0.5, 0.1676], ["Si", 0.5, 0.8333, 0.1676], ["Si", 0.5, 0.3333, 0.1676], ["Si", 0.6667, 0.6667, 0.1676], ["Si", 0.8333, 0.0, 0.1676], ["Si", 0.6667, 0.1667, 0.1676], ["Si", 0.8333, 0.5, 0.1676], ["Si", 0.0, 0.8333, 0.1676], ["Si", 0.0, 0.3333, 0.1676], ["C", 1.0, 0.5, 0.1814], ["C", 0.1667, 0.8333, 0.1814], ["C", 0.0, 0.0, 0.1814], ["C", 0.1667, 0.3333, 0.1814], ["C", 0.3333, 0.6667, 0.1814], ["C", 0.3333, 0.1667, 0.1814], ["C", 0.5, 0.5, 0.1814], ["C", 0.6667, 0.8333, 0.1814], ["C", 0.5, 1.0, 0.1814], ["C", 0.6667, 0.3333, 0.1814], ["C", 0.8333, 0.6667, 0.1814], ["C", 0.8333, 0.1667, 0.1814], ["Si", 1.0, 0.5, 0.2234], ["Si", 0.1667, 0.8333, 0.2234], ["Si", 0.0, 0.0, 0.2234], ["Si", 0.1667, 0.3333, 0.2234], ["Si", 0.3333, 0.6667, 0.2234], ["Si", 0.3333, 0.1667, 0.2234], ["Si", 0.5, 0.5, 0.2234], ["Si", 0.6667, 0.8333, 0.2234], ["Si", 0.5, 1.0, 0.2234], ["Si", 0.6667, 0.3333, 0.2234], ["Si", 0.8333, 0.6667, 0.2234], ["Si", 0.8333, 0.1667, 0.2234], ["C", 0.1667, 0.6667, 0.2374], ["C", 0.3333, 0.0, 0.2374], ["C", 0.1667, 0.1667, 0.2374], ["C", 0.3333, 0.5, 0.2374], ["C", 0.5, 0.8333, 0.2374], ["C", 0.5, 0.3333, 0.2374], ["C", 0.6667, 0.6667, 0.2374], ["C", 0.8333, 0.0, 0.2374], ["C", 0.6667, 0.1667, 0.2374], ["C", 0.8333, 0.5, 0.2374], ["C", 0.0, 0.8333, 0.2374], ["C", 0.0, 0.3333, 0.2374], ["H", 0.1667, 0.6667, 0.2611], ["H", 0.3333, 0.0, 0.2611], ["H", 0.1667, 0.1667, 0.2611], ["H", 0.3333, 0.5, 0.2611], ["H", 0.5, 0.8333, 0.2611], ["H", 0.5, 0.3333, 0.2611], ["H", 0.6667, 0.6667, 0.2611], ["H", 0.8333, 0.0, 0.2611], ["H", 0.6667, 0.1667, 0.2611], ["H", 0.8333, 0.5, 0.2611], ["H", 0.0, 0.8333, 0.2611], ["H", 0.0, 0.3333, 0.2611], ["Ga", 0.0165, 0.9528, 0.8848], ["O", 0.1673, 0.0287, 0.8083], ["O", 0.4067, 0.0275, 0.6911], ["O", 0.3531, 0.4737, 0.9121], ["O", 0.3226, 0.6619, 0.9627], ["O", 0.0935, 0.8407, 0.866], ["Ga", 0.9182, 0.6572, 0.7208], ["Al", 0.1741, 0.9808, 0.7186], ["O", 0.9317, 0.8524, 0.9189], ["Al", 0.1912, 0.8979, 0.8311], ["Al", 0.8382, 0.0296, 0.6692], ["O", 0.9031, 0.9336, 0.7914], ["O", 0.6028, 0.0355, 0.8697], ["Ga", 0.7833, 0.3711, 0.7498], ["O", 0.6114, 0.6517, 0.798], ["O", 0.7007, 0.8668, 0.744], ["O", 0.6352, 0.947, 0.8011], ["Al", 0.6011, 0.8763, 0.8907], ["Al", 0.9529, 0.5856, 0.8133], ["O", 0.8353, 0.1707, 0.9635], ["Ga", 0.5489, 0.5391, 0.9014], ["O", 0.4571, 0.2883, 0.6879], ["Al", 0.0082, 0.7595, 0.9388], ["Ga", 0.4581, 0.2026, 0.832], ["Al", 0.772, 0.8507, 0.9311], ["Ga", 0.5242, 0.6379, 0.8355], ["O", 0.4654, 0.1332, 0.9106], ["Ga", 0.338, 0.8378, 0.7454], ["O", 0.0551, 0.7663, 0.8032], ["O", 0.9347, 0.0032, 0.8567], ["O", 0.9911, 0.0061, 0.6426], ["Al", 0.0246, 0.8877, 0.6668], ["O", 0.9714, 0.2006, 0.6906], ["O", 0.3357, 0.1922, 0.9606], ["O", 0.5539, 0.7993, 0.8529], ["Al", 0.1024, 0.3355, 0.7152], ["O", 0.1674, 0.3303, 0.6446], ["Ga", 0.819, 0.4455, 0.9366], ["O", 0.479, 0.0044, 0.6428], ["O", 0.0621, 0.5094, 0.8019], ["O", 0.6201, 0.407, 0.7531], ["O", 0.1639, 0.0637, 0.686], ["O", 0.0627, 0.8067, 0.699], ["O", 0.4648, 0.9762, 0.963], ["O", 0.5298, 0.5252, 0.6444], ["O", 0.7424, 0.5848, 0.6988], ["O", 0.9394, 0.6072, 0.9141], ["Ga", 0.5759, 0.8239, 0.7117], ["Ga", 0.2625, 0.3553, 0.8239], ["Al", 0.5013, 0.265, 0.939], ["O", 0.4324, 0.3406, 0.8108], ["Ga", 0.015, 0.0594, 0.8212], ["O", 0.0725, 0.0296, 0.7433], ["Ga", 0.7096, 0.8406, 0.7849], ["O", 0.5266, 0.6566, 0.6929], ["Al", 0.1523, 0.1726, 0.9394], ["O", 0.0725, 0.2495, 0.8089], ["O", 0.4502, 0.8185, 0.9118], ["O", 0.2222, 0.9147, 0.7501], ["O", 0.8505, 0.6686, 0.9632], ["O", 0.6964, 0.2875, 0.7133], ["O", 0.12, 0.4808, 0.6912], ["O", 0.0644, 0.2498, 0.9144], ["O", 0.0225, 0.0362, 0.9632], ["Al", 0.2914, 0.0077, 0.8944], ["O", 0.5921, 0.5431, 0.8593], ["O", 0.1586, 0.8225, 0.964], ["Ga", 0.7299, 0.4892, 0.8516], ["O", 0.3718, 0.7791, 0.7052], ["O", 0.8587, 0.7121, 0.6455], ["O", 0.854, 0.1722, 0.6429], ["O", 0.8967, 0.7618, 0.7513], ["Al", 0.3474, 0.8298, 0.9392], ["O", 0.186, 0.0851, 0.9072], ["Ga", 0.6034, 0.4063, 0.7107], ["O", 0.4935, 0.5118, 0.9643], ["Ga", 0.3218, 0.5746, 0.6857], ["O", 0.3377, 0.552, 0.8189], ["O", 0.6168, 0.2957, 0.858], ["O", 0.5325, 0.0124, 0.7477], ["Ga", 0.871, 0.1825, 0.9244], ["O", 0.1459, 0.5315, 0.8815], ["O", 0.195, 0.3435, 0.9637], ["Al", 0.6264, 0.0851, 0.782], ["O", 0.1786, 0.8533, 0.6459], ["O", 0.2136, 0.832, 0.9124], ["O", 0.6403, 0.301, 0.6442], ["O", 0.6746, 0.0002, 0.6924], ["O", 0.6555, 0.3267, 0.9634], ["O", 0.2398, 0.3175, 0.8621], ["Ga", 0.8847, 0.9094, 0.7307], ["O", 0.3356, 0.6959, 0.6485], ["Al", 0.6227, 0.1892, 0.8878], ["Ga", 0.5098, 0.9358, 0.835], ["Ga", 0.6825, 0.6752, 0.6672], ["O", 0.6943, 0.8523, 0.645], ["O", 0.0677, 0.3342, 0.7513], ["O", 0.9468, 0.5311, 0.7419], ["Ga", 0.2703, 0.2544, 0.6735], ["O", 0.9252, 0.5643, 0.8525], ["O", 0.3351, 0.0481, 0.8551], ["O", 0.5173, 0.0988, 0.809], ["Al", 0.0017, 0.3334, 0.7849], ["O", 0.9875, 0.4715, 0.6432], ["O", 0.7589, 0.4925, 0.8085], ["O", 0.7813, 0.2849, 0.9102], ["O", 0.7724, 0.996, 0.9106], ["O", 0.7991, 0.2483, 0.7772], ["O", 0.3343, 0.1754, 0.641], ["Al", 0.3409, 0.8604, 0.6671], ["O", 0.8575, 0.8875, 0.6899], ["O", 0.2813, 0.3845, 0.7021], ["O", 0.646, 0.7322, 0.9047], ["O", 0.6093, 0.42, 0.9161], ["O", 0.6874, 0.8343, 0.9643], ["O", 0.3058, 0.8105, 0.826], ["Al", 0.3431, 0.5138, 0.9495], ["Ga", 0.5996, 0.4766, 0.7887], ["Al", 0.011, 0.3421, 0.6626], ["O", 0.9717, 0.4817, 0.9627], ["Al", 0.0534, 0.8981, 0.7761], ["O", 0.3331, 0.7043, 0.7689], ["Ga", 0.0754, 0.6537, 0.8842], ["Al", 0.2566, 0.6502, 0.8035], ["Ga", 0.588, 0.0926, 0.7102], ["Al", 0.1869, 0.3975, 0.8895], ["Al", 0.4777, 0.1713, 0.6613]]}, "structure_after_r2scan": {"lattice_angstrom": [[9.228, 5.328, 0.0], [-9.228, 5.328, 0.0], [0.0, 0.0, 45.086]], "sites_fractional": [["Si", 0.9961, 0.4947, 0.6086], ["Si", 0.1684, 0.8361, 0.6084], ["Si", 0.9979, 0.0015, 0.6068], ["Si", 0.1679, 0.3327, 0.6077], ["Si", 0.3326, 0.6686, 0.6104], ["Si", 0.3319, 0.1685, 0.605], ["Si", 0.5071, 0.5039, 0.6087], ["Si", 0.6708, 0.8361, 0.6086], ["Si", 0.499, 0.0004, 0.6064], ["Si", 0.6622, 0.3284, 0.6093], ["Si", 0.8382, 0.6725, 0.609], ["Si", 0.8347, 0.1662, 0.6066], ["C", 0.1659, 0.6666, 0.5957], ["C", 0.3329, 0.0006, 0.5929], ["C", 0.1651, 0.1671, 0.5932], ["C", 0.3358, 0.5028, 0.5961], ["C", 0.5001, 0.8323, 0.5953], ["C", 0.5006, 0.3353, 0.5935], ["C", 0.671, 0.6703, 0.5942], ["C", 0.8326, 0.0003, 0.5929], ["C", 0.6675, 0.166, 0.5938], ["C", 0.8309, 0.5001, 0.5959], ["C", 0.0033, 0.836, 0.5942], ["C", 0.0017, 0.3328, 0.5932], ["Si", 0.1666, 0.6665, 0.5528], ["Si", 0.3328, 0.9997, 0.5515], ["Si", 0.1659, 0.1668, 0.5515], ["Si", 0.3337, 0.501, 0.5528], ["Si", 0.4999, 0.8325, 0.5525], ["Si", 0.5008, 0.3343, 0.552], ["Si", 0.6677, 0.6673, 0.5523], ["Si", 0.8329, 0.9997, 0.5516], ["Si", 0.6669, 0.1666, 0.552], ["Si", 0.8322, 0.4999, 0.5529], ["Si", 0.0007, 0.8335, 0.5521], ["Si", 0.0004, 0.3331, 0.5518], ["C", 0.1667, 0.5, 0.5381], ["C", 0.3333, 0.8333, 0.5381], ["C", 0.1667, 1.0, 0.5381], ["C", 0.3333, 0.3333, 0.5381], ["C", 0.5, 0.6667, 0.5381], ["C", 0.5, 0.1667, 0.5381], ["C", 0.6667, 0.5, 0.5381], ["C", 0.8333, 0.8333, 0.5381], ["C", 0.6667, 1.0, 0.5381], ["C", 0.8333, 0.3333, 0.5381], ["C", 0.0, 0.6667, 0.5381], ["C", 0.0, 0.1667, 0.5381], ["Si", 0.1667, 0.5, 0.4961], ["Si", 0.3333, 0.8333, 0.4961], ["Si", 0.1667, 1.0, 0.4961], ["Si", 0.3333, 0.3333, 0.4961], ["Si", 0.5, 0.6667, 0.4961], ["Si", 0.5, 0.1667, 0.4961], ["Si", 0.6667, 0.5, 0.4961], ["Si", 0.8333, 0.8333, 0.4961], ["Si", 0.6667, 1.0, 0.4961], ["Si", 0.8333, 0.3333, 0.4961], ["Si", 0.0, 0.6667, 0.4961], ["Si", 0.0, 0.1667, 0.4961], ["C", 0.1667, 0.6667, 0.4821], ["C", 0.3333, 0.0, 0.4821], ["C", 0.1667, 0.1667, 0.4821], ["C", 0.3333, 0.5, 0.4821], ["C", 0.5, 0.8333, 0.4821], ["C", 0.5, 0.3333, 0.4821], ["C", 0.6667, 0.6667, 0.4821], ["C", 0.8333, 0.0, 0.4821], ["C", 0.6667, 0.1667, 0.4821], ["C", 0.8333, 0.5, 0.4821], ["C", 0.0, 0.8333, 0.4821], ["C", 0.0, 0.3333, 0.4821], ["Si", 0.1667, 0.6667, 0.4403], ["Si", 0.3333, 0.0, 0.4403], ["Si", 0.1667, 0.1667, 0.4403], ["Si", 0.3333, 0.5, 0.4403], ["Si", 0.5, 0.8333, 0.4403], ["Si", 0.5, 0.3333, 0.4403], ["Si", 0.6667, 0.6667, 0.4403], ["Si", 0.8333, 0.0, 0.4403], ["Si", 0.6667, 0.1667, 0.4403], ["Si", 0.8333, 0.5, 0.4403], ["Si", 0.0, 0.8333, 0.4403], ["Si", 0.0, 0.3333, 0.4403], ["C", 1.0, 0.5, 0.4264], ["C", 0.1667, 0.8333, 0.4264], ["C", 0.0, 0.0, 0.4264], ["C", 0.1667, 0.3333, 0.4264], ["C", 0.3333, 0.6667, 0.4264], ["C", 0.3333, 0.1667, 0.4264], ["C", 0.5, 0.5, 0.4264], ["C", 0.6667, 0.8333, 0.4264], ["C", 0.5, 1.0, 0.4264], ["C", 0.6667, 0.3333, 0.4264], ["C", 0.8333, 0.6667, 0.4264], ["C", 0.8333, 0.1667, 0.4264], ["Si", 1.0, 0.5, 0.3844], ["Si", 0.1667, 0.8333, 0.3844], ["Si", 0.0, 0.0, 0.3844], ["Si", 0.1667, 0.3333, 0.3844], ["Si", 0.3333, 0.6667, 0.3844], ["Si", 0.3333, 0.1667, 0.3844], ["Si", 0.5, 0.5, 0.3844], ["Si", 0.6667, 0.8333, 0.3844], ["Si", 0.5, 1.0, 0.3844], ["Si", 0.6667, 0.3333, 0.3844], ["Si", 0.8333, 0.6667, 0.3844], ["Si", 0.8333, 0.1667, 0.3844], ["C", 0.1667, 0.6667, 0.3705], ["C", 0.3333, 0.0, 0.3705], ["C", 0.1667, 0.1667, 0.3705], ["C", 0.3333, 0.5, 0.3705], ["C", 0.5, 0.8333, 0.3705], ["C", 0.5, 0.3333, 0.3705], ["C", 0.6667, 0.6667, 0.3705], ["C", 0.8333, 0.0, 0.3705], ["C", 0.6667, 0.1667, 0.3705], ["C", 0.8333, 0.5, 0.3705], ["C", 0.0, 0.8333, 0.3705], ["C", 0.0, 0.3333, 0.3705], ["H", 0.1667, 0.6667, 0.3467], ["H", 0.3333, 0.0, 0.3467], ["H", 0.1667, 0.1667, 0.3467], ["H", 0.3333, 0.5, 0.3467], ["H", 0.5, 0.8333, 0.3467], ["H", 0.5, 0.3333, 0.3467], ["H", 0.6667, 0.6667, 0.3467], ["H", 0.8333, 0.0, 0.3467], ["H", 0.6667, 0.1667, 0.3467], ["H", 0.8333, 0.5, 0.3467], ["H", 0.0, 0.8333, 0.3467], ["H", 0.0, 0.3333, 0.3467], ["Si", 0.9948, 0.494, 0.9993], ["Si", 0.1629, 0.8301, 0.0007], ["Si", 0.0013, 0.0037, 0.9995], ["Si", 0.1672, 0.3318, 0.001], ["Si", 0.33, 0.6659, 0.0012], ["Si", 0.3318, 0.1678, 0.9992], ["Si", 0.5019, 0.5033, 0.0002], ["Si", 0.6703, 0.8322, 0.9997], ["Si", 0.4929, 0.9932, 0.9986], ["Si", 0.665, 0.3301, 0.0005], ["Si", 0.8351, 0.6664, 0.9996], ["Si", 0.8322, 0.164, 0.999], ["C", 0.1628, 0.6632, 0.014], ["C", 0.3303, 0.0002, 0.0133], ["C", 0.1681, 0.1671, 0.0142], ["C", 0.3327, 0.5003, 0.0143], ["C", 0.5001, 0.8312, 0.0133], ["C", 0.4991, 0.333, 0.0131], ["C", 0.6685, 0.6655, 0.014], ["C", 0.8341, 0.0003, 0.0138], ["C", 0.6631, 0.1622, 0.0128], ["C", 0.8309, 0.4972, 0.0138], ["C", 0.9994, 0.8349, 0.0137], ["C", 0.9997, 0.3309, 0.0135], ["Si", 0.1656, 0.6656, 0.0558], ["Si", 0.3327, 0.0005, 0.0554], ["Si", 0.1669, 0.1664, 0.0559], ["Si", 0.3332, 0.5003, 0.056], ["Si", 0.5003, 0.8331, 0.0554], ["Si", 0.4998, 0.3331, 0.0556], ["Si", 0.6672, 0.6664, 0.0557], ["Si", 0.8336, 0.0001, 0.0555], ["Si", 0.6658, 0.1653, 0.0552], ["Si", 0.8327, 0.4994, 0.0556], ["Si", 0.9997, 0.8339, 0.0556], ["Si", 0.9999, 0.3328, 0.0555], ["C", 0.1667, 0.5, 0.0697], ["C", 0.3333, 0.8333, 0.0697], ["C", 0.1667, 1.0, 0.0697], ["C", 0.3333, 0.3333, 0.0697], ["C", 0.5, 0.6667, 0.0697], ["C", 0.5, 0.1667, 0.0697], ["C", 0.6667, 0.5, 0.0697], ["C", 0.8333, 0.8333, 0.0697], ["C", 0.6667, 1.0, 0.0697], ["C", 0.8333, 0.3333, 0.0697], ["C", 0.0, 0.6667, 0.0697], ["C", 0.0, 0.1667, 0.0697], ["Si", 0.1667, 0.5, 0.1117], ["Si", 0.3333, 0.8333, 0.1117], ["Si", 0.1667, 1.0, 0.1117], ["Si", 0.3333, 0.3333, 0.1117], ["Si", 0.5, 0.6667, 0.1117], ["Si", 0.5, 0.1667, 0.1117], ["Si", 0.6667, 0.5, 0.1117], ["Si", 0.8333, 0.8333, 0.1117], ["Si", 0.6667, 1.0, 0.1117], ["Si", 0.8333, 0.3333, 0.1117], ["Si", 0.0, 0.6667, 0.1117], ["Si", 0.0, 0.1667, 0.1117], ["C", 0.1667, 0.6667, 0.1257], ["C", 0.3333, 0.0, 0.1257], ["C", 0.1667, 0.1667, 0.1257], ["C", 0.3333, 0.5, 0.1257], ["C", 0.5, 0.8333, 0.1257], ["C", 0.5, 0.3333, 0.1257], ["C", 0.6667, 0.6667, 0.1257], ["C", 0.8333, 0.0, 0.1257], ["C", 0.6667, 0.1667, 0.1257], ["C", 0.8333, 0.5, 0.1257], ["C", 0.0, 0.8333, 0.1257], ["C", 0.0, 0.3333, 0.1257], ["Si", 0.1667, 0.6667, 0.1676], ["Si", 0.3333, 0.0, 0.1676], ["Si", 0.1667, 0.1667, 0.1676], ["Si", 0.3333, 0.5, 0.1676], ["Si", 0.5, 0.8333, 0.1676], ["Si", 0.5, 0.3333, 0.1676], ["Si", 0.6667, 0.6667, 0.1676], ["Si", 0.8333, 0.0, 0.1676], ["Si", 0.6667, 0.1667, 0.1676], ["Si", 0.8333, 0.5, 0.1676], ["Si", 0.0, 0.8333, 0.1676], ["Si", 0.0, 0.3333, 0.1676], ["C", 1.0, 0.5, 0.1814], ["C", 0.1667, 0.8333, 0.1814], ["C", 0.0, 0.0, 0.1814], ["C", 0.1667, 0.3333, 0.1814], ["C", 0.3333, 0.6667, 0.1814], ["C", 0.3333, 0.1667, 0.1814], ["C", 0.5, 0.5, 0.1814], ["C", 0.6667, 0.8333, 0.1814], ["C", 0.5, 1.0, 0.1814], ["C", 0.6667, 0.3333, 0.1814], ["C", 0.8333, 0.6667, 0.1814], ["C", 0.8333, 0.1667, 0.1814], ["Si", 1.0, 0.5, 0.2234], ["Si", 0.1667, 0.8333, 0.2234], ["Si", 0.0, 0.0, 0.2234], ["Si", 0.1667, 0.3333, 0.2234], ["Si", 0.3333, 0.6667, 0.2234], ["Si", 0.3333, 0.1667, 0.2234], ["Si", 0.5, 0.5, 0.2234], ["Si", 0.6667, 0.8333, 0.2234], ["Si", 0.5, 1.0, 0.2234], ["Si", 0.6667, 0.3333, 0.2234], ["Si", 0.8333, 0.6667, 0.2234], ["Si", 0.8333, 0.1667, 0.2234], ["C", 0.1667, 0.6667, 0.2374], ["C", 0.3333, 0.0, 0.2374], ["C", 0.1667, 0.1667, 0.2374], ["C", 0.3333, 0.5, 0.2374], ["C", 0.5, 0.8333, 0.2374], ["C", 0.5, 0.3333, 0.2374], ["C", 0.6667, 0.6667, 0.2374], ["C", 0.8333, 0.0, 0.2374], ["C", 0.6667, 0.1667, 0.2374], ["C", 0.8333, 0.5, 0.2374], ["C", 0.0, 0.8333, 0.2374], ["C", 0.0, 0.3333, 0.2374], ["H", 0.1667, 0.6667, 0.2611], ["H", 0.3333, 0.0, 0.2611], ["H", 0.1667, 0.1667, 0.2611], ["H", 0.3333, 0.5, 0.2611], ["H", 0.5, 0.8333, 0.2611], ["H", 0.5, 0.3333, 0.2611], ["H", 0.6667, 0.6667, 0.2611], ["H", 0.8333, 0.0, 0.2611], ["H", 0.6667, 0.1667, 0.2611], ["H", 0.8333, 0.5, 0.2611], ["H", 0.0, 0.8333, 0.2611], ["H", 0.0, 0.3333, 0.2611], ["Ga", 0.0105, 0.9364, 0.8849], ["O", 0.1532, 0.002, 0.8084], ["O", 0.4006, 0.0137, 0.6911], ["O", 0.3378, 0.4621, 0.9124], ["O", 0.3175, 0.6549, 0.9634], ["O", 0.0687, 0.8106, 0.865], ["Ga", 0.909, 0.6373, 0.7203], ["Al", 0.1604, 0.9615, 0.7193], ["O", 0.9226, 0.8354, 0.9184], ["Al", 0.174, 0.8708, 0.8314], ["Al", 0.833, 0.0177, 0.6688], ["O", 0.887, 0.9028, 0.7926], ["O", 0.5926, 0.0147, 0.8697], ["Ga", 0.7719, 0.3505, 0.7501], ["O", 0.5948, 0.6273, 0.7981], ["O", 0.6881, 0.8447, 0.7442], ["O", 0.6223, 0.9235, 0.8016], ["Al", 0.5837, 0.8544, 0.8919], ["Al", 0.9342, 0.5587, 0.8133], ["O", 0.8324, 0.1689, 0.9634], ["Ga", 0.5295, 0.5183, 0.9011], ["O", 0.4475, 0.2716, 0.6889], ["Al", 0.0058, 0.7472, 0.9385], ["Ga", 0.4403, 0.1753, 0.8323], ["Al", 0.7615, 0.8279, 0.9313], ["Ga", 0.5064, 0.6145, 0.8353], ["O", 0.4602, 0.1139, 0.9114], ["Ga", 0.3268, 0.8175, 0.7452], ["O", 0.0398, 0.7389, 0.803], ["O", 0.9323, 0.9943, 0.8574], ["O", 0.9866, 0.9977, 0.6432], ["Al", 0.0178, 0.8746, 0.6665], ["O", 0.9653, 0.1889, 0.6905], ["O", 0.3334, 0.1847, 0.9608], ["O", 0.5331, 0.7724, 0.8541], ["Al", 0.0946, 0.3225, 0.7153], ["O", 0.1628, 0.3238, 0.6448], ["Ga", 0.8258, 0.4229, 0.9375], ["O", 0.475, 0.9971, 0.6428], ["O", 0.0456, 0.4842, 0.8023], ["O", 0.6077, 0.3861, 0.7531], ["O", 0.1554, 0.0491, 0.6871], ["O", 0.0514, 0.7904, 0.699], ["O", 0.4596, 0.9701, 0.9634], ["O", 0.5268, 0.5168, 0.6444], ["O", 0.7337, 0.5691, 0.6987], ["O", 0.9264, 0.5873, 0.9148], ["Ga", 0.5676, 0.8093, 0.7114], ["Ga", 0.2477, 0.3322, 0.824], ["Al", 0.497, 0.2507, 0.939], ["O", 0.4162, 0.315, 0.811], ["Ga", 0.0018, 0.0349, 0.8209], ["O", 0.057, 0.0057, 0.7443], ["Ga", 0.6947, 0.8159, 0.7849], ["O", 0.5189, 0.6428, 0.6927], ["Al", 0.149, 0.1629, 0.9399], ["O", 0.0592, 0.2251, 0.8086], ["O", 0.4333, 0.8106, 0.9124], ["O", 0.2096, 0.8929, 0.7501], ["O", 0.8518, 0.6708, 0.9637], ["O", 0.6881, 0.2702, 0.7134], ["O", 0.1139, 0.4691, 0.6917], ["O", 0.0554, 0.2328, 0.9147], ["O", 0.0201, 0.0278, 0.9635], ["Al", 0.2863, 0.9937, 0.8959], ["O", 0.5792, 0.5256, 0.8593], ["O", 0.1585, 0.8125, 0.9644], ["Ga", 0.7106, 0.464, 0.8519], ["O", 0.3644, 0.7645, 0.7055], ["O", 0.8551, 0.7044, 0.6457], ["O", 0.8493, 0.164, 0.6432], ["O", 0.8838, 0.7388, 0.7511], ["Al", 0.3334, 0.8196, 0.9411], ["O", 0.1799, 0.071, 0.9077], ["Ga", 0.5966, 0.3906, 0.7106], ["O", 0.4897, 0.5093, 0.9642], ["Ga", 0.3145, 0.5618, 0.685], ["O", 0.3209, 0.5288, 0.8186], ["O", 0.5998, 0.2704, 0.858], ["O", 0.5213, 0.9936, 0.7481], ["Ga", 0.8612, 0.158, 0.9245], ["O", 0.1274, 0.5111, 0.8818], ["O", 0.1915, 0.3359, 0.9639], ["Al", 0.6132, 0.0619, 0.7826], ["O", 0.1734, 0.8456, 0.646], ["O", 0.1939, 0.8163, 0.913], ["O", 0.6344, 0.2942, 0.6445], ["O", 0.67, 0.9872, 0.6933], ["O", 0.6558, 0.3235, 0.9628], ["O", 0.235, 0.3073, 0.8626], ["Ga", 0.8711, 0.8866, 0.7308], ["O", 0.3315, 0.6882, 0.6485], ["Al", 0.6142, 0.1691, 0.8879], ["Ga", 0.4951, 0.9109, 0.8355], ["Ga", 0.6774, 0.6647, 0.667], ["O", 0.6904, 0.8455, 0.6451], ["O", 0.0576, 0.3154, 0.7514], ["O", 0.9349, 0.5112, 0.7422], ["Ga", 0.2623, 0.2395, 0.674], ["O", 0.9051, 0.5355, 0.8525], ["O", 0.3162, 0.0228, 0.856], ["O", 0.5023, 0.0731, 0.8096], ["Al", 0.9884, 0.3102, 0.7849], ["O", 0.9849, 0.4646, 0.6435], ["O", 0.7406, 0.4676, 0.8087], ["O", 0.7743, 0.2647, 0.9101], ["O", 0.7596, 0.9733, 0.9108], ["O", 0.7861, 0.2261, 0.7775], ["O", 0.3284, 0.1661, 0.6414], ["Al", 0.3352, 0.8512, 0.6663], ["O", 0.8481, 0.8724, 0.69], ["O", 0.2741, 0.3714, 0.7023], ["O", 0.6253, 0.7108, 0.9063], ["O", 0.585, 0.3959, 0.9142], ["O", 0.6853, 0.8295, 0.9645], ["O", 0.29, 0.7863, 0.8264], ["Al", 0.3367, 0.5067, 0.9498], ["Ga", 0.5825, 0.452, 0.7887], ["Al", 0.0052, 0.3321, 0.6624], ["O", 0.979, 0.4813, 0.9634], ["Al", 0.0385, 0.8716, 0.7762], ["O", 0.3197, 0.6851, 0.7694], ["Ga", 0.0549, 0.6318, 0.8835], ["Al", 0.2394, 0.6271, 0.8035], ["Ga", 0.5779, 0.0753, 0.7105], ["Al", 0.1739, 0.3812, 0.8898], ["Al", 0.4728, 0.1615, 0.6613]]}, "definitions": "The barrier for holes is the channel's valence edge less the insulator's, and that for electrons is the insulator's conduction edge less the channel's. By our own rule, the glass's valence edge passes over one filled level for every 20 anions, which in oxides usually puts it 0.2 to 0.7 eV under the highest, and with nitrogen can put it further. Its conduction edge passes over up to as many empty levels that are spread over fewer than ten atoms.", "run_times": ["r²SCAN and HSE06 on the channel's crystal (8 atoms): 8 s on 16 vCPUs (Intel Xeon).", "melt, quench and vibrations of the glass with PET-MAD, 6 runs (125 atoms): 2,563 to 3,198 s each on 4 vCPUs (AMD EPYC).", "r²SCAN relaxation of the glass in the DFT code, 6 runs (125 atoms): 83 to 258 s each on 16 vCPUs (AMD EPYC).", "levels of the glass in the DFT code, once with HSE06 and twice with dielectric-dependent PBE0, 6 runs (125 atoms): 264 to 330 s each on 16 vCPUs (AMD EPYC).", "melt and quench of the insulator on the channel with PET-MAD, 10 runs (295 atoms): 912 to 1,939 s each on 16 vCPUs (AMD EPYC, Intel Xeon).", "r²SCAN relaxation of the stack in the DFT code, 10 runs (391 atoms): 160 to 506 s each on 16 vCPUs (AMD EPYC, Intel Xeon)."]}